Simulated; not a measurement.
{"formula": "Ca2HgSn", "space_group": "Fm-3m", "property": "refractive index and optical absorption", "method": {"name": "r²SCAN with spin–orbit coupling, by independent particles, without excitons, local fields or phonons", "program": "dft"}, "notes": ["Optical spectrum by independent particles, in the DFT code with r²SCAN and spin–orbit coupling, on the structure that r²SCAN relaxed, without excitons, local fields or phonons. Each transition is smeared by 0.1 eV, which limits how well an onset is placed.", "The remaining notes are on the crystal's structure and ground state.", "With spin–orbit coupling a gap in r²SCAN is usually too narrow, so it needn't be nearer the real one than the gap without."], "caution": "Some of these results are doubtful; see the notes after them.", "values": {"refractive_index_at_589_nm": null, "onset_of_direct_absorption_at_1_per_μm_eV": null}, "structure": {"cell": {"a": 7.647}, "sites": [["Ca", "8c", 0.25, 0.25, 0.25], ["Hg", "4a", 0, 0, 0], ["Sn", "4b", 0.5, 0.5, 0.5]], "relaxed_in": "r²SCAN", "starting_structure": "a calculated one from the Open Quantum Materials Database"}, "ground_state": {"method": "r²SCAN", "program": "dft", "energy_above_hull_meV_per_atom": 0, "magnetic_order": "none"}, "notes_on_the_results": {"notes": ["Since the spectrum couldn't be moved to HSE06's gap, none of the figures in these notes is given as a value.", "The coupling has inverted r²SCAN's bands, as their symmetry shows, so the gap has closed and opened again. A shift would move such a gap the wrong way. So the spectrum isn't moved to HSE06's gap. r²SCAN's least direct gap is 0.08 eV with the coupling and 0.16 without, and its band gap 0.02 and 0.15.", "Averaged over polarisations, absorption reaches 1 per μm (10⁴ cm⁻¹) at 0.08 eV, which is 0.06 eV above the band gap of 0.02 eV, and 10 per μm at 0.29 eV. At 589 nm (2.10 eV) it is 73 per μm.", "Up to 7 eV, the mean ε₂, smoothed by 0.1 eV, has peaks of 90 at 0.7 eV and 4.9 at 5.4 eV.", "With the ions held, the mean permittivity is 162.18 in the static limit, for a long-wave index of 12.73. At 589 nm the refractive index is 1.74. That photon's energy lies above the direct gap, so the index there is the real part of a complex one, and can change fast with the wavelength. The index doesn't rise from 656 nm to 486, where it is 2.05 and 1.77, so it has no Abbe number.", "Sunlight (AM1.5G) offers 69.0 mA/cm² above the band gap of 0.02 eV, of which a film 500 nm thick on a mirror, with no reflection at its front, absorbs 69.0 by direct transitions. With only the radiative loss of a perfect absorber with that gap, the film's efficiency would be 0.1%.", "Without the coupling, by the same functional and shift, absorption would reach 1 per μm at 0.16 eV, which is 0.01 eV above its band gap of 0.15 eV; at 589 nm the absorption would be 75 per μm and the index 1.84; the film's efficiency would be 0.6%.", "With the coupling the unshifted direct gap is under 0.15 eV. In this sum one k-point at so narrow a gap stands for its whole cell of the mesh, or is missed, so the absorption near the edge and the permittivity can be out several times over.", "The remaining notes are on the crystal's structure and ground state.", "In r²SCAN, a gap as narrow as this crystal's is often half the real one, or less.", "Spin–orbit coupling takes the ground state's density of states at the Fermi level from 0.00 to 0.03 per eV per atom."], "on_the_method": {"known_error": "Our tests don't cover a spectrum that fails its checks."}}, "run_times": {"this_property": ["r²SCAN single point (4 atoms, 5×5×5 k-mesh): 4 s on 4 vCPUs (Intel Xeon).", "HSE06 single point with band energies, 6 runs (4 atoms, 5×5×5 k-mesh): from 9 s (bands at 4 k-points) to 14 s (bands at 7 k-points) on 16 vCPUs (Intel Xeon), summing to 66 s.", "r²SCAN+SOC single point with band energies (4 atoms, 5×5×5 k-mesh, with a search for the band edges over many further k-points): 6 s on 16 vCPUs (Intel Xeon).", "r²SCAN+SOC ground state and band symmetries (4 atoms, 6×6×6 k-mesh): 10 s on 16 vCPUs (Intel Xeon).", "r²SCAN+SOC single point with independent-particle optics (4 atoms, 6×6×6 k-mesh, 30×30×30 k-mesh for the optics, 116 bands): 1.7 min on 16 vCPUs (Intel Xeon).", "r²SCAN single point with independent-particle optics (4 atoms, 6×6×6 k-mesh, 30×30×30 k-mesh for the optics, 58 bands): 22 s on 16 vCPUs (Intel Xeon).", "r²SCAN single point with independent-particle optics (4 atoms, 7×7×7 k-mesh, 58 bands, k·p interpolation between the k-points): 19 s on 4 vCPUs (Intel Xeon).", "Together these used 57 vCPU-minutes."]}}